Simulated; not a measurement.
{"formula": "NaCa2InCl8", "space_group": "P2/m", "property": "spin–orbit splittings at the band edges", "method": {"name": "r²SCAN with spin–orbit coupling", "program": "dft", "known_error": "In our tests on 11 semiconductors with no atom heavier than tellurium, r²SCAN's split-off energies were typically 5% under the measured ones (in Carrier and Wei, arXiv:cond-mat/0403409), while its gaps are usually too narrow, and its spin splittings have had only one test against measurement (Sakano et al., arXiv:1205.3005)."}, "notes": ["The bands, and so the gap, were made self-consistent with spin–orbit coupling, with no atom moved.", "The crystal has an inversion, which with time reversal keeps every level twofold, so no band's spins are split.", "Coordinates of k are in the reciprocal axes of the conventional cell.", "The remaining notes are on the crystal's structure and ground state.", "The gap of a halide in r²SCAN+rVV10 is typically 25 to 35% too narrow, by our tests."], "structure": {"cell": {"a": 6.046, "b": 8.134, "c": 6.36, "beta": 90.18}, "sites": [["Na", "1a", 0, 0, 0], ["Ca", "2l", 0.5, 0.2464, 0.5], ["In", "1b", 0, 0.5, 0], ["Cl", "2m", 0.2644, 0, 0.3384], ["Cl", "2n", 0.2477, 0.5, 0.3335], ["Cl", "4o", 0.2325, 0.2745, 0.8479]], "relaxed_in": "r²SCAN+rVV10", "starting_structure": "a calculated one from the Alexandria database"}, "values": {"r²SCAN_gap_without_the_coupling_eV": 3.91, "r²SCAN_gap_with_the_coupling_eV": 3.92, "valence_top_at": "zone-boundary point k = (0.5, 0.5, 0)", "conduction_bottom_at": "zone-boundary point k = (0.5, 0, −0.5)", "valence_spin_splitting_meV": 0, "valence_spin_splitting_coefficient_α_eV_Å": 0, "conduction_spin_splitting_meV": 0, "conduction_spin_splitting_coefficient_α_eV_Å": 0}, "ground_state": {"method": "r²SCAN+rVV10", "program": "dft", "energy_above_hull_meV_per_atom": 26, "magnetic_order": "none"}, "notes_on_the_results": {"notes": ["Without the coupling, neither edge is a threefold level that lies clear of the other bands, so no split-off energy is given."]}, "run_times": {"this_property": ["r²SCAN single point, 2 runs (12 atoms): 14 s (120 k-points) and 16 s (36 k-points) on 4 vCPUs (Intel Xeon).", "r²SCAN single point with band energies (12 atoms, 36 k-points, bands at 100 k-points): 14 s on 16 vCPUs (Intel Xeon).", "r²SCAN single point with band energies, 2 runs (12 atoms, 36 k-points): 11 s (bands at 10 k-points) and 16 s (bands at 36 k-points) on 4 vCPUs (Intel Xeon).", "r²SCAN+SOC single point with band energies (12 atoms, 36 k-points, with a search for the band edges over many further k-points): 15 s on 16 vCPUs (Intel Xeon).", "Together these used 12 vCPU-minutes."]}}